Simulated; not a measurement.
{"material": "amorphous SiO₂/largely crystalline HfO₂ with an oxide layer of 50% Nb and 50% Sc, at 10.9×10¹⁴ cations/cm²", "family": "thinner and thicker dipole layers between amorphous silica and largely crystalline hafnia", "design": {"dopant": "Nb", "codopant": "Sc", "share": 50, "cations": 12}, "added_cations_1e14_per_cm2": {"Nb": 5.44, "Sc": 5.44}, "method": "Learned potentials made this structure. NEP89 quenched the two films, and PET-MAD relaxed them, and then, with every mass set to 25 u, melted the middle of the stack at 5000 K, held it at 3200 K for 4.5 ps, cooled it to 1400 K in 9 ps and then to 100 K, and relaxed it. r²SCAN at 500 eV (PAW, Γ point, dipole correction) then relaxed it for up to 12 steps, towards 0.12 eV/Å. Atoms tagged 0 stayed where the potentials put them, and those tagged 2 moved as one body. The undoped stacks' and crystalline oxides' values were calculated beforehand in the DFT code, with the same PAW files. A threshold shift is the vacuum step of a blank, which is the same stack with a layer of HfO₂, less this stack's. The blank's layer has as many cations as this one. What HSE06 adds to the blank is taken from a blank with eight. No cell was tested for whether bonds still join the silica to the hafnia.", "check_against_measurements": "At this dose the method failed its check. With La, Al and Y, mean shifts from the blank were 0.37 V off, where predicting no shift gives 0.29, though the three came out in the measured order. From the stack with no layer, which wasn't the check's zero, they were 0.20 V off. The measured values were interpolated or scaled from other doses, and the other elements and quantities are unchecked at this one. No measured shift was compared for Nb. Measured with Sc alone, in other stacks: −0.05 V for a whole film of its oxide, with fixed charge taken out (Adachi et al., ECS Transactions 11(4), 157, 2007).", "limits": "There is no silicon channel, gate metal or fixed charge, and the layer was put at the interface by hand. The potentials have no explicit long-range electrostatics. PET-MAD's energies favour large dipoles more than r²SCAN's do, so it probably exaggerates differences between layers. The slab's free faces can set its gap. The melt's height is fixed by an assumed volume for each oxide, which the added thickness mostly repeats.", "note": "This is one small glass. Its step scatters from glass to glass by 0.6 to 1.2 V, depending on the layer, so only the mean of many is a prediction. A state's shares are as the DFT code divides it among the atoms, and another division would give other shares.", "zero_of_the_shifts": "The blank only adds HfO₂ to HfO₂, which should shift nothing, yet its vacuum step lies 0.41 ± 0.05 V from that of the stack with no layer, for an unknown cause. So the zero of these shifts is unsure by about that much, and those from the blank were mostly more negative than the measured ones. This layer's mean shift is negative from the blank and positive from the stack with no layer, so the calculation doesn't show which way it moves a threshold.", "threshold_shift_of_all_cells_V": {"mean": -0.199, "standard_error": 0.065, "cells": 128, "mean_from_the_stack_with_no_layer": 0.211}, "r2SCAN": {"vacuum_step_hafnia_less_silica_eV": -1.03, "slab_gap_eV": 2.859, "highest_filled_state_shares": {"O": 0.96, "Si": 0.0, "Hf": 0.04, "Nb": 0.0, "Sc": 0.0}, "lowest_empty_state_shares": {"O": 0.3, "Si": 0.01, "Hf": 0.03, "Nb": 0.59, "Sc": 0.08}, "threshold_shift_V": -0.901, "largest_force_left_eV_per_angstrom": 0.1, "dopants": {"Nb": {"effective_coordination_number": 4.91, "oxygen_bond_angstrom": 1.938, "share_of_its_oxygens_on_Si": 0.24, "share_of_its_oxygens_on_Hf": 0.52}, "Sc": {"effective_coordination_number": 5.21, "oxygen_bond_angstrom": 2.091, "share_of_its_oxygens_on_Si": 0.36, "share_of_its_oxygens_on_Hf": 0.4}}, "Si_O_Si_bridges": 41, "oxygens_on_one_Si": 14, "O_O_bonds": 0}, "structure_from_the_learned_potentials": {"cell_angstrom": [10.5, 10.5, 30.0], "elements": "O O O Si O Si O Si O O O Si Si O Si O Si O O Si O O O Si Si O O O Si Si O Si O Si O Si O Si O Si O O Si O Si O O O O Si O O O O O O O O O O Si O Si O Si O O O O O Si O O O O O Hf O Hf Hf Hf Hf O O O O Hf O O Hf O O Hf O O Hf O O Hf O O O Hf O O O O Hf O Hf Hf O O O Hf O Hf O Hf O Hf O O Hf O O O O O O O O O O Hf Hf O Hf O Hf O O Hf O Nb O O O O O O O O O Nb O O Sc Sc O O O Nb O O Nb O O Sc O Nb Nb Sc Sc Sc O O O O O", "tags": "000101100101110000010110110111000110101010011011010010101100001101010001111121112211212122222212221121112121221222111212111222212112112122122112111111111111111111111111111111111111", "positions_angstrom": [[5.747, 2.725, 7.399], [1.735, 3.892, 5.43], [0.318, 4.396, 7.577], [6.435, 2.902, 8.872], [6.294, 5.914, 7.259], [4.876, 3.455, 11.547], [1.762, 4.08, 9.806], [0.259, 4.372, 5.95], [9.318, 0.576, 5.169], [8.436, 4.578, 11.649], [5.131, 6.697, 5.163], [10.38, 8.255, 11.58], [0.768, 5.057, 8.975], [0.677, 2.378, 11.427], [8.843, 1.992, 5.829], [10.344, 5.91, 5.546], [7.461, 5.685, 8.361], [9.013, 8.357, 5.809], [1.593, 8.544, 7.533], [6.235, 9.188, 11.049], [6.5, 4.325, 5.208], [5.563, 8.864, 9.62], [2.816, 0.174, 12.509], [5.953, 2.95, 5.81], [1.613, 7.936, 9.029], [7.941, 3.125, 13.972], [3.918, 0.04, 8.396], [9.995, 5.462, 9.853], [7.142, 1.916, 13.248], [4.217, 8.95, 8.752], [9.634, 3.344, 5.339], [9.035, 6.769, 6.011], [1.346, 0.962, 8.201], [1.787, 3.549, 11.327], [5.458, 10.365, 11.849], [6.416, 5.857, 5.63], [0.425, 8.331, 10.031], [2.049, 9.017, 6.05], [7.131, 1.57, 9.468], [10.226, 0.905, 8.232], [7.463, 6.343, 9.832], [4.352, 7.884, 7.502], [3.193, 3.701, 6.159], [1.666, 6.363, 8.734], [8.729, 5.882, 10.793], [0.735, 9.336, 5.193], [3.0, 8.445, 9.697], [3.536, 7.301, 12.726], [9.304, 1.963, 7.398], [8.177, 0.824, 10.466], [8.743, 6.346, 7.583], [9.842, 10.011, 7.505], [9.636, 5.092, 14.072], [4.4, 3.028, 5.246], [9.122, 7.224, 11.618], [3.531, 5.275, 6.64], [5.342, 3.312, 10.014], [1.229, 4.612, 12.444], [7.236, 1.981, 5.494], [2.794, 10.474, 6.158], [9.833, 9.723, 5.905], [7.792, 6.409, 5.055], [5.274, 6.818, 16.273], [7.7, 9.799, 10.708], [3.943, 6.858, 6.266], [9.629, 0.901, 9.752], [7.516, 4.09, 8.678], [8.185, 1.594, 11.969], [2.828, 7.73, 5.452], [3.059, 2.506, 7.281], [2.815, 0.906, 7.51], [3.309, 3.052, 11.69], [1.897, 0.181, 20.776], [5.434, 7.966, 20.411], [10.175, 3.897, 18.659], [3.713, 1.629, 18.918], [0.492, 5.595, 24.514], [3.649, 9.09, 18.882], [0.017, 0.465, 21.115], [2.143, 10.403, 18.818], [2.243, 8.259, 23.41], [7.491, 5.596, 24.514], [7.94, 3.67, 16.624], [1.325, 10.414, 14.499], [7.492, 6.848, 22.931], [1.184, 6.246, 18.229], [9.241, 8.259, 23.412], [5.653, 2.969, 21.26], [7.49, 4.124, 23.126], [5.738, 3.008, 23.416], [0.49, 9.374, 23.127], [9.24, 4.448, 24.942], [7.493, 0.343, 24.52], [7.489, 1.597, 22.939], [2.382, 7.28, 20.623], [0.491, 0.342, 24.521], [5.746, 9.696, 24.942], [2.241, 4.446, 24.944], [0.449, 3.867, 20.531], [4.656, 4.884, 19.582], [7.494, 9.377, 23.123], [7.301, 8.977, 18.42], [9.336, 9.676, 18.581], [9.477, 2.584, 21.235], [5.736, 1.64, 24.893], [0.336, 2.224, 13.932], [2.24, 6.888, 24.882], [5.55, 9.596, 19.252], [5.741, 6.891, 24.884], [3.99, 5.595, 24.512], [1.57, 1.679, 15.413], [3.988, 4.122, 23.124], [9.239, 9.694, 24.945], [9.243, 1.638, 24.893], [0.511, 7.218, 19.995], [8.543, 0.304, 20.211], [7.307, 1.772, 20.812], [2.239, 1.636, 24.895], [0.276, 7.346, 16.766], [5.739, 4.45, 24.938], [3.858, 3.148, 20.277], [0.15, 0.862, 19.019], [5.868, 0.461, 20.513], [2.239, 3.005, 23.419], [0.491, 6.847, 22.929], [3.992, 6.848, 22.929], [2.244, 9.693, 24.94], [2.145, 3.996, 19.152], [9.244, 6.889, 24.886], [4.362, 6.846, 17.583], [10.138, 8.971, 20.637], [0.491, 1.595, 22.937], [6.882, 5.806, 13.99], [5.24, 3.143, 17.197], [9.239, 3.007, 23.418], [4.025, 6.896, 19.597], [3.988, 1.596, 22.937], [5.744, 8.259, 23.41], [2.177, 3.093, 21.366], [3.993, 0.343, 24.52], [3.996, 9.375, 23.126], [10.279, 5.618, 20.787], [8.996, 2.483, 17.763], [0.491, 4.122, 23.127], [8.023, 4.898, 15.06], [2.649, 3.227, 16.567], [6.212, 7.88, 12.04], [7.5, 2.897, 19.137], [6.472, 5.686, 16.56], [6.342, 8.092, 16.239], [0.219, 2.627, 16.628], [0.962, 7.613, 12.625], [5.512, 0.255, 17.191], [10.122, 9.751, 12.092], [1.282, 4.216, 17.417], [8.438, 0.644, 17.282], [4.305, 9.407, 14.314], [7.212, 10.024, 16.16], [6.375, 4.395, 18.302], [2.449, 0.627, 16.959], [5.059, 4.979, 12.05], [0.846, 8.94, 18.13], [4.424, 0.415, 13.381], [7.225, 6.103, 18.929], [9.4, 7.471, 18.606], [5.162, 6.611, 12.999], [3.797, 1.596, 14.93], [9.024, 8.792, 16.561], [9.742, 3.499, 12.697], [4.54, 6.548, 14.889], [7.758, 7.175, 17.566], [4.25, 1.666, 16.95], [0.954, 5.982, 13.906], [2.314, 8.764, 13.808], [0.776, 0.711, 12.621], [1.407, 7.669, 15.173], [5.668, 2.427, 12.61], [0.972, 5.349, 15.926], [8.973, 6.248, 16.291], [6.717, 0.718, 14.274]]}, "structure_after_r2SCAN": {"cell_angstrom": [10.5, 10.5, 30.0], "elements": "O O O Si O Si O Si O O O Si Si O Si O Si O O Si O O O Si Si O O O Si Si O Si O Si O Si O Si O Si O O Si O Si O O O O Si O O O O O O O O O O Si O Si O Si O O O O O Si O O O O O Hf O Hf Hf Hf Hf O O O O Hf O O Hf O O Hf O O Hf O O Hf O O O Hf O O O O Hf O Hf Hf O O O Hf O Hf O Hf O Hf O O Hf O O O O O O O O O O Hf Hf O Hf O Hf O O Hf O Nb O O O O O O O O O Nb O O Sc Sc O O O Nb O O Nb O O Sc O Nb Nb Sc Sc Sc O O O O O", "tags": "000101100101110000010110110111000110101010011011010010101100001101010001111121112211212122222212221121112121221222111212111222212112112122122112111111111111111111111111111111111111", "positions_angstrom": [[5.747, 2.725, 7.399], [1.735, 3.892, 5.43], [0.318, 4.396, 7.577], [6.443, 2.899, 8.86], [6.294, 5.914, 7.259], [4.885, 3.469, 11.501], [1.821, 4.09, 9.758], [0.259, 4.372, 5.95], [9.318, 0.576, 5.169], [8.428, 4.553, 11.581], [5.131, 6.697, 5.163], [10.377, 8.258, 11.534], [0.796, 5.063, 8.96], [0.705, 2.386, 11.34], [8.843, 1.992, 5.829], [10.344, 5.91, 5.546], [7.461, 5.685, 8.361], [9.013, 8.357, 5.809], [1.593, 8.544, 7.533], [6.264, 9.207, 10.99], [6.5, 4.325, 5.208], [5.578, 8.856, 9.578], [2.825, 0.164, 12.37], [5.953, 2.95, 5.81], [1.616, 7.939, 9.022], [7.968, 3.164, 13.88], [3.918, 0.04, 8.396], [10.031, 5.458, 9.853], [7.167, 1.95, 13.178], [4.215, 8.952, 8.743], [9.634, 3.344, 5.339], [9.035, 6.769, 6.011], [1.346, 0.962, 8.201], [1.828, 3.54, 11.268], [5.5, 10.412, 11.752], [6.416, 5.857, 5.63], [0.395, 8.336, 9.98], [2.049, 9.017, 6.05], [7.142, 1.564, 9.437], [10.226, 0.905, 8.232], [7.481, 6.356, 9.822], [4.352, 7.884, 7.502], [3.193, 3.701, 6.159], [1.686, 6.37, 8.718], [8.748, 5.877, 10.771], [0.735, 9.336, 5.193], [2.998, 8.451, 9.692], [3.581, 7.361, 12.592], [9.304, 1.963, 7.398], [8.189, 0.821, 10.432], [8.743, 6.346, 7.583], [9.842, 10.011, 7.505], [9.674, 5.13, 13.941], [4.4, 3.028, 5.246], [9.141, 7.205, 11.616], [3.531, 5.275, 6.64], [5.331, 3.308, 9.971], [1.284, 4.605, 12.379], [7.236, 1.981, 5.494], [2.794, 10.474, 6.158], [9.833, 9.723, 5.905], [7.792, 6.409, 5.055], [5.293, 6.848, 16.145], [7.734, 9.788, 10.636], [3.943, 6.858, 6.266], [9.65, 0.907, 9.747], [7.516, 4.09, 8.678], [8.203, 1.591, 11.917], [2.828, 7.73, 5.452], [3.059, 2.506, 7.281], [2.815, 0.906, 7.51], [3.332, 3.017, 11.662], [1.928, 0.128, 20.62], [5.468, 8.028, 20.269], [10.198, 3.932, 18.5], [3.743, 1.67, 18.776], [0.512, 5.61, 24.306], [3.687, 9.099, 18.706], [0.062, 0.467, 20.941], [2.179, 10.411, 18.653], [2.264, 8.274, 23.201], [7.511, 5.611, 24.306], [7.987, 3.725, 16.467], [1.363, 10.443, 14.39], [7.513, 6.863, 22.722], [1.199, 6.282, 18.102], [9.262, 8.274, 23.204], [5.687, 3.0, 21.05], [7.51, 4.139, 22.918], [5.759, 3.023, 23.208], [0.511, 9.389, 22.918], [9.26, 4.463, 24.733], [7.513, 0.358, 24.312], [7.51, 1.612, 22.73], [2.377, 7.351, 20.485], [0.512, 0.358, 24.312], [5.766, 9.711, 24.734], [2.262, 4.461, 24.736], [0.46, 3.891, 20.366], [4.668, 4.957, 19.47], [7.514, 9.392, 22.915], [7.334, 9.038, 18.254], [9.365, 9.721, 18.407], [9.492, 2.617, 21.042], [5.757, 1.655, 24.685], [0.348, 2.227, 13.832], [2.26, 6.903, 24.674], [5.584, 9.64, 19.076], [5.762, 6.906, 24.676], [4.01, 5.61, 24.304], [1.615, 1.714, 15.293], [4.008, 4.137, 22.916], [9.26, 9.71, 24.736], [9.263, 1.653, 24.685], [0.504, 7.239, 19.867], [8.586, 0.374, 19.987], [7.348, 1.825, 20.623], [2.259, 1.651, 24.687], [0.306, 7.382, 16.633], [5.759, 4.465, 24.73], [3.878, 3.198, 20.126], [0.224, 0.88, 18.851], [5.929, 0.498, 20.321], [2.26, 3.02, 23.211], [0.511, 6.862, 22.721], [4.012, 6.863, 22.721], [2.264, 9.708, 24.732], [2.176, 4.056, 18.998], [9.264, 6.904, 24.678], [4.404, 6.854, 17.466], [10.11, 8.99, 20.47], [0.511, 1.61, 22.729], [6.896, 5.848, 13.874], [5.266, 3.215, 17.085], [9.26, 3.023, 23.21], [4.041, 6.969, 19.482], [4.009, 1.612, 22.729], [5.764, 8.274, 23.202], [2.183, 3.075, 21.167], [4.014, 0.358, 24.312], [4.016, 9.39, 22.918], [10.272, 5.629, 20.614], [9.017, 2.524, 17.599], [0.512, 4.138, 22.919], [8.059, 4.956, 14.937], [2.686, 3.28, 16.415], [6.26, 7.921, 11.992], [7.531, 2.965, 18.963], [6.509, 5.729, 16.426], [6.349, 8.13, 16.104], [0.265, 2.652, 16.501], [1.01, 7.633, 12.524], [5.562, 0.316, 17.05], [10.104, 9.744, 12.053], [1.311, 4.256, 17.283], [8.502, 0.68, 17.091], [4.339, 9.468, 14.208], [7.253, 10.058, 16.003], [6.376, 4.479, 18.227], [2.513, 0.668, 16.817], [5.035, 4.998, 11.969], [0.88, 8.968, 17.965], [4.424, 0.466, 13.255], [7.249, 6.193, 18.8], [9.43, 7.511, 18.446], [5.178, 6.64, 12.898], [3.835, 1.654, 14.792], [9.041, 8.812, 16.398], [9.771, 3.51, 12.614], [4.536, 6.584, 14.772], [7.78, 7.226, 17.406], [4.295, 1.729, 16.82], [0.991, 6.005, 13.798], [2.361, 8.787, 13.703], [0.785, 0.708, 12.53], [1.444, 7.7, 15.049], [5.698, 2.461, 12.547], [0.994, 5.39, 15.796], [9.004, 6.292, 16.143], [6.742, 0.751, 14.187]]}, "run_times": ["melt and quench of 2 cells with the learned potential PET-MAD, 64 runs (180 atoms): 2,268 to 5,567 s each on 4 vCPUs (AMD EPYC, Intel Xeon).", "r²SCAN relaxation, 128 runs (180 atoms): 93 to 1,139 s each on 16 vCPUs (AMD EPYC, Intel Xeon).", "HSE06 single point, 4 runs (180 atoms): 490 to 1,133 s each on 16 vCPUs (AMD EPYC, Intel Xeon)."]}